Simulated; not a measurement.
{"formula": "Ba2Sr3Sb3", "space_group": "P6_3/mcm", "property": "orbital make-up of the electronic states", "method": {"name": "r²SCAN+rVV10, with Löwdin's projections of the states", "program": "our DFT code", "known_error": "In our tests on 61 crystals, our DFT code and VASP agreed within 0.05 eV on a centre and 1 point on a share nine times in ten, but another choice of orbitals often changes a share by 10 to 60% of itself, and typically moves a centre by 0.1 eV, or by 0.3 for an early metal's d and 0.7 for a metal's p."}, "notes": ["Our DFT code projects the states on free atoms' orbitals, made orthogonal by Löwdin's method, and our own script averages over energy, so counts and shares are approximate.", "A shell's centre is the mean energy of the middle 80% of its filled states, over all its element's atoms, and its marks are the means around their 10% and 90% points. Its count includes its share of the bonds, so a formally empty shell has one too.", "Energies are from the Fermi level, and states are counted down to −17 eV. A shell may have gaps between its marks, so its centre is a mean and needn't be a level. Weight in a distant band can pull a mark far out, and the centre too.", "Densities of states are of both spins, and are converged to about 5%, except beside narrow peaks and in dips. Those at the Fermi level are averaged over about 0.1 eV, so beside a steep edge they take in its tail.", "The rest of the states lies in shells that aren't named, such as most elements' outer s, or in no orbital, as between the atoms. Most metals' empty p shells aren't projected on, so their neighbours' counts and shares take in part of that weight.", "The empty d shells of Ba and Sr are projected on for the shares, and not for the counts.", "The d shells of Ba and Sr are wide enough to take in part of the neighbours' states, so their weight at the Fermi level can be too high.", "These states are calculated without spin–orbit coupling, which would split Ba 5p and Sb 5p."], "caution": "The crystal's structure or ground state is in some doubt; see the notes after the results.", "structure": {"cell": {"a": 9.742, "c": 7.618}, "sites": [["Ba", "4d", "1/3", "2/3", 0], ["Sr", "6g", 0.2542, 0, 0.25], ["Sb", "6g", 0.6155, 0, 0.25]], "relaxed_in": "r²SCAN+rVV10", "starting_structure": "a calculated one from the Alexandria database"}, "values": {"filled_shells": {"Ba 5p": {"electrons_per_atom": 6.0, "centre_eV": -14.47, "lower_mark_eV": -14.9, "upper_mark_eV": -14.2}, "Sb 5s": {"electrons_per_atom": 1.8, "centre_eV": -9.03, "lower_mark_eV": -9.3, "upper_mark_eV": -8.7}, "Sb 5p": {"electrons_per_atom": 4.9, "centre_eV": -2.22, "lower_mark_eV": -3.1, "upper_mark_eV": -1.5}}, "states_at_the_fermi_level_per_eV_per_atom": 0.13, "mean_states_per_eV_per_atom_in_ranges_from_the_fermi_level": {"−1.5 to 0 eV": 0.17, "−0.3 to 0 eV": 0.093, "0 to 0.3 eV": 0.19, "0 to 1.5 eV": 0.69}, "shares_at_the_fermi_level_percent": {"Sr 4d": 52, "Ba 5d": 22, "Sb 5p": 7, "Sb 5s": 1, "the rest": 18}, "states_at_the_fermi_level_per_eV_per_atom_of_its_element": {"Ba 5d": 0.11, "Sr 4d": 0.18, "Sb 5s": 0.004, "Sb 5p": 0.025}}, "ground_state": {"method": "r²SCAN+rVV10", "program": "our DFT code", "energy_above_hull_meV_per_atom": 20, "magnetic_order": "ferromagnetic", "kind_of_order_is_decided_in_this_method": false}, "notes_on_the_results": {"notes": ["Within 1.5 eV of the Fermi level the density of states, per eV and atom and averaged over about 0.1 eV, is highest (1.33) at the lower end of that range. Within 1.5 eV of the Fermi level it is lowest (0.081) at −1.00 eV.", "The remaining notes are on the crystal's structure and ground state.", "The magnetic order is undecided, since a rougher run with opposed spins, which are slight within the atomic spheres, ended near or below parallel spins and wasn't followed up. DFT often gives a metal weak moments that the real one lacks, so this one's may not be real."]}, "run_times": {"this_property": ["Our DFT code, r²SCAN+rVV10 single point with density of states, 2 runs (16 atoms, 5×5×5 k-mesh, 576-point k-mesh for the density of states, spin-polarised): 98 s to 1.7 min each on 16 vCPUs (AMD EPYC).", "Of these, the runs added for the analysis of the shells (methods run: r²SCAN+rVV10) used 26 vCPU-minutes.", "Of these, the runs added for the analysis of the Fermi level (methods run: r²SCAN+rVV10) used 27 vCPU-minutes.", "A calculation may also rest on runs that weren't added for it."]}}